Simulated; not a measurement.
{"formula": "MnAuSn2", "space_group": "P-3m1", "property": "orbital make-up of the electronic states", "method": {"name": "r²SCAN, with Löwdin's projections of the states", "program": "our DFT code", "known_error": "In our tests on 61 crystals, our DFT code and VASP agreed within 0.05 eV on a centre and 1 point on a share nine times in ten, but another choice of orbitals often changes a share by 10 to 60% of itself, and typically moves a centre by 0.1 eV, or by 0.3 for an early metal's d and 0.7 for a metal's p."}, "notes": ["Our DFT code projects the states on free atoms' orbitals, made orthogonal by Löwdin's method, and our own script averages over energy, so counts and shares are approximate.", "A shell's centre is the mean energy of the middle 80% of its filled states, over all its element's atoms, and its marks are the means around their 10% and 90% points. Its count includes its share of the bonds, so a formally empty shell has one too.", "Energies are from the Fermi level, and states are counted down to −12 eV, or −17 for Sn 5s and Sn 5p. A shell may have gaps between its marks, so its centre is a mean and needn't be a level. Weight in a distant band can pull a mark far out, and the centre too.", "Densities of states are of both spins, and are converged to about 5%, except beside narrow peaks and in dips. Those at the Fermi level are averaged over about 0.1 eV, so beside a steep edge they take in its tail.", "The rest of the states lies in shells that aren't named, such as most elements' outer s, or in no orbital, as between the atoms. Most metals' empty p shells aren't projected on, so their neighbours' counts and shares take in part of that weight.", "These states are calculated without spin–orbit coupling, which would split Au 5d and Sn 5p.", "The remaining notes are on the crystal's structure and ground state.", "r²SCAN puts grey tin, the reference for Sn, about 0.1 eV per atom too far below white tin, the metal (against the real difference in Mehl et al., arXiv:2010.07168). So a metal's formation energy can be about 0.1 eV too high for each Sn atom, as our fit to measured intermetallics also finds, with a wide scatter. That changes its energy above the hull only where elemental Sn is a competing phase.", "r²SCAN can give a metal moments that are too large, or that the real one lacks, and can choose the wrong order."], "structure": {"cell": {"a": 4.327, "c": 5.414}, "sites": [["Mn", "1a", 0, 0, 0], ["Au", "1b", 0, 0, 0.5], ["Sn", "2d", "1/3", "2/3", 0.2522]], "relaxed_in": "r²SCAN", "starting_structure": "a guess, made by putting other elements into another crystal's structure, and relaxing or resizing it with learned potentials"}, "values": {"filled_shells": {"Mn 3d": {"electrons_per_atom": 5.6, "centre_eV": -3.35, "lower_mark_eV": -4.9, "upper_mark_eV": -1.5}, "Au 5d": {"electrons_per_atom": 9.5, "centre_eV": -5.56, "lower_mark_eV": -6.7, "upper_mark_eV": -4.1}, "Sn 5s": {"electrons_per_atom": 1.6, "centre_eV": -7.4, "lower_mark_eV": -9.7, "upper_mark_eV": -2.6}, "Sn 5p": {"electrons_per_atom": 2.8, "centre_eV": -3.15, "lower_mark_eV": -6.9, "upper_mark_eV": -0.7}}, "states_at_the_fermi_level_per_eV_per_atom": 0.36, "mean_states_per_eV_per_atom_in_ranges_from_the_fermi_level": {"−1.5 to 0 eV": 0.44, "−0.3 to 0 eV": 0.36, "0 to 0.3 eV": 0.38, "0 to 1.5 eV": 0.58}, "shares_at_the_fermi_level_percent": {"Sn 5p": 49, "Mn 3d": 25, "Sn 5s": 10, "Au 5d": 7, "the rest": 9}, "states_at_the_fermi_level_per_eV_per_atom_of_its_element": {"Mn 3d": 0.36, "Au 5d": 0.095, "Sn 5s": 0.071, "Sn 5p": 0.35}}, "ground_state": {"method": "r²SCAN", "program": "our DFT code", "energy_above_hull_meV_per_atom": 84, "magnetic_order": "antiferromagnetic"}, "notes_on_the_results": {"notes": ["Within 1.5 eV of the Fermi level the density of states, per eV and atom and averaged over about 0.1 eV, is highest (0.76) at +0.65 eV. Within 1.5 eV of the Fermi level it is lowest (0.35) at −0.20 eV."]}, "run_times": {"this_property": ["Our DFT code, r²SCAN single point with density of states (8 atoms, 400 k-points, 1,944-point k-mesh for the density of states, spin-polarised): 18 s on 16 vCPUs (AMD EPYC)."]}}